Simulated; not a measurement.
{"property": "hyperfine couplings of a paramagnetic defect, as ESR and ENDOR would see them", "host": "β-Ga₂O₃", "formula": "Ga2O3", "defect": "Be on a site of Ga next to Li on a site of Ga", "symbol": "Be_Ga–Li_Ga", "charge": 0, "spin_S": "1/2", "lies_on": "site 1 of Ga's 2 kinds (4 O at a mean 1.84 Å in the crystal) and site 1 of Ga's 2 kinds (4 O at a mean 1.84 Å in the crystal)", "method": "Every coupling is calculated by DFT, and not measured, in the plane-wave PAW program VASP 6.6.1 (a patched build), with the tensors as in Szász, Hornos, Marsman and Gali (Phys. Rev. B 88, 075202). Each is under its method's name: the screened hybrid HSE06; DD-PBE0, an unscreened hybrid with a share of 1/ε∞ = 0.265 of exact exchange (with ε∞ from r²SCAN in our DFT code); the meta-GGA r²SCAN; or the GGA PBEsol. With less exact exchange a trapped carrier tends to spread further. The cell has 170 sites, on r²SCAN's lattice from our DFT code, with the Γ point alone, a cutoff of 435 eV and the PAW files Be_sv, Ga_d_GW, Li_sv_GW and O. The starting structure and the spin came from an earlier search over sites, shapes and spins, in r²SCAN and HSE06 in our DFT code. HSE06 relaxed it at that spin, aiming at forces under 0.05 eV/Å. Each method was then made self-consistent at that one structure and spin, from HSE06's orbitals. The contact term includes VASP's perturbative term for the core's polarisation at O, which VASP finds with a GGA's potential in every method. It leaves out the frozen core's polarisation at Ga. The calculation is scalar-relativistic, with no spin–orbit coupling, and so has no g shift and no orbital term. It has no vibrations either. Nuclear spins, moments and abundances are from EasySpin's table, after Stone (IAEA INDC(NDS)-0658 and 0650).", "lab_check": "For nuclei other than transition-metal guests' own, the method passed its check against 73 measured couplings of 45 centres: HSE06's median error in a coupling's size was 7%, with 65 within 30%. DD-PBE0's was 7%, r²SCAN's 10% and PBEsol's 19%. HSE06's median error in 16 measured quadrupole couplings' sizes was 8%, and 58 of 71 centres had the point group of their source's model. Signs weren't checked, and many of the measured values were read from abstracts or from others' tables. Another 8 measured centres have no finished calculation.", "known_error": "In tests in HSE06 on a few centres, the largest coupling of the atom with the most spin changed by up to 7% in a cell twice as large (5 centres, in SiC, AlN, Si₃N₄ and HfO₂), by up to 3% with a higher cutoff and finer grids (9 centres), and by under 1% when relaxed further (10). In the first two of those tests, weaker couplings changed by up to 11% and 6%. All of those were at the Γ point. For five more centres in smaller cells of InGaZnO₄, In₂O₃ and ZnO, three of them at a mean-value point, the higher cutoff and finer grids changed none by over 4%. In narrower gaps the spin reaches further, and the errors are larger: for Se⁺ in Si, in PBEsol, 512 sites on a mesh changed the nearest Si's coupling by about 20%, and a weaker one by over a factor of two. Each PAW file was tested on a few small radicals or free ions, against all-electron X2C in PySCF in the same functional, with the coupling's operator by our own code. Each isotope below has VASP's error in a for the worst test with s-like spin, and for the worst with pure p or d spin, whose a comes from polarisation alone, where there was such a test. Those errors are percentages of the all-electron HSE06 value, and a positive one lies on the side away from zero. With p or d spin, much of r²SCAN's and PBEsol's difference from HSE06 in a is this error in the core's treatment, so b and the atoms' spins compare the functionals more fairly. The field gradients weren't tested in that way. Quadrupole couplings of B, Zn, Ga, Ge and In may be somewhat off. Searching 61 defects again, with three times the random moves, found a lower state at 7 of their 183 stable charges (4%).", "definitions": "Couplings are for H = S·A·I, with the state's whole spin S, and include the sign of the isotope's magnetic moment. The isotropic part a is the contact term. The axial part b is half of the dipolar principal value of largest size, so an axial tensor has a + 2b along its axis and a − b across it. At g = 2, 28.0 MHz splits a line by 1 mT. Vzz is the electric field gradient's principal value of largest size, and η is |Vxx − Vyy|/|Vzz|. In the methods other than HSE06, b and Vzz are from the principal values whose axes lie nearest to HSE06's. An atom's spin is the net spin, in electrons, of all the space that is nearer to it than to any other atom, so a vacancy's is shared among its neighbours. The parts by angular momentum are those within its PAW sphere, which misses much of a diffuse orbital and can take in some of a neighbour's. Places are in Å from the defect's middle. They and the axes are in the Cartesian frame of the primitive cell below. A small v is a vacancy.", "notes": ["Another state, with S = 3/2, was relaxed too, and in HSE06 lies 0.18 eV above this one.", "The quadrupole coupling of Be may be somewhat too large, through its PAW file.", "The quadrupole coupling of Li may be somewhat too large. ", "In r²SCAN the a of Be is a little rough. "], "structure_in_HSE06": {"in_words": "One Be lies on a 4-fold site of Ga, with 3 O at 1.61 to 1.65 Å. One Li lies on a 4-fold site of Ga, with 4 O at 1.85 to 2.10 Å. Those two atoms are 3.62 Å apart. Of the host's other atoms, these have drawn together: O–O from 2.81 to 1.47 Å.", "atoms_as_element_x_y_z_spin": ["Be -0.86 -0.08 -1.59 0.00", "Li 0.86 0.08 1.59 0.00", "O -1.00 0.10 -3.19 0.01", "O -2.02 0.09 -0.48 0.00", "O 0.17 -1.30 -1.17 0.32", "O 1.14 0.10 3.42 0.01", "O 2.19 0.13 0.30 0.00", "O -0.23 -1.43 1.11 0.65", "O -0.15 1.69 0.69 0.00", "O 0.17 1.65 -0.75 0.00"]}, "spin_on_all_atoms_by_element": {"HSE06": {"Be": 0.0, "Ga": -0.02, "Li": 0.0, "O": 1.02}, "DD-PBE0": {"Be": 0.0, "Ga": -0.02, "Li": 0.0, "O": 1.02}, "r²SCAN": {"Be": 0.0, "Ga": -0.02, "Li": 0.0, "O": 1.03}, "PBEsol": {"Be": 0.0, "Ga": -0.01, "Li": 0.0, "O": 1.02}}, "isotopes": {"⁷Li": {"I": "3/2", "γ/2π_MHz/T": 16.548, "Q_barn": -0.04, "natural_abundance_percent": 92.41, "tests_on_radicals": {"with s-like spin": {"all_electron_a_in_HSE06_MHz": 385, "VASP's_error_percent": {"HSE06": -5, "r²SCAN": -7, "PBEsol": -4}}}}, "⁹Be": {"I": "3/2", "γ/2π_MHz/T": -5.983, "Q_barn": 0.0529, "natural_abundance_percent": 100.0, "tests_on_radicals": {"with s-like spin": {"all_electron_a_in_HSE06_MHz": -180, "VASP's_error_percent": {"HSE06": 0, "r²SCAN": -8, "PBEsol": 1}}, "VASP's_error_in_b_in_HSE06_percent": -4}}, "¹⁷O": {"I": "5/2", "γ/2π_MHz/T": -5.774, "Q_barn": -0.0256, "natural_abundance_percent": 0.038, "tests_on_radicals": {"with s-like spin": {"all_electron_a_in_HSE06_MHz": -275, "VASP's_error_percent": {"HSE06": 3, "r²SCAN": 15, "PBEsol": 6}}, "with pure p spin": {"all_electron_a_in_HSE06_MHz": -58.8, "VASP's_error_percent": {"HSE06": 5, "r²SCAN": 69, "PBEsol": 19}}, "VASP's_error_in_b_in_HSE06_percent": 2}}, "⁶⁹Ga": {"I": "3/2", "γ/2π_MHz/T": 10.248, "Q_barn": 0.171, "natural_abundance_percent": 60.108, "tests_on_radicals": {"with s-like spin": {"all_electron_a_in_HSE06_MHz": 1783, "VASP's_error_percent": {"HSE06": -1, "r²SCAN": -3, "PBEsol": 0}}, "with pure p spin": {"all_electron_a_in_HSE06_MHz": -310, "VASP's_error_percent": {"HSE06": 22, "r²SCAN": 31, "PBEsol": 5}}, "VASP's_error_in_b_in_HSE06_percent": -2}}}, "about_the_shells": "No symmetry was imposed on the runs. The approximate point group has those of the crystal's operations that keep the nearby atoms within 0.07 Å (0.2 Å in a flexible network, if its bonds match), and the main spins and their couplings within 15%, in HSE06 or on a mesh if one was run. Spins and tensors are averaged over it, since the supercell and its k-point often have less symmetry than the defect. Where they split like nuclei by more than that, the group found is too low. A shell is the nuclei of one element that lie about as far from the defect's middle and whose principal values match within about 5% of the largest, by symmetry or by chance. Its values are their mean, and its place, neighbours and axis are those of one of them. Only the defect's own atoms, those with the most spin and the most strongly coupled are given, and none that lies nearly as close to the defect's image in the next cell. The values are for one frozen structure, whose spin can be gathered on fewer atoms than ESR finds. A real centre that hops or tunnels between like distortions shows their average, and one on another of the host's sites may differ.", "approximate_point_group": "C1", "shells": [{"nucleus": "⁷Li", "count": 1, "role": "the defect's own", "place_Å": "0.86 0.08 1.59", "from_the_nearest_atom_with_the_most_spin_Å": 1.93, "neighbours": "4 O at 1.85 to 2.10 Å", "spin_on_each_atom": {"HSE06": -0.003, "DD-PBE0": -0.003, "r²SCAN": -0.004, "PBEsol": -0.002}, "spin_in_its_sphere_in_HSE06": {"p": -0.001}, "isotropic_a_MHz": {"HSE06": -2.85, "DD-PBE0": -2.89, "PBEsol": -2.38}, "axial_b_MHz": {"HSE06": 2.42, "DD-PBE0": 2.45, "r²SCAN": 2.19, "PBEsol": 1.94}, "principal_values_in_HSE06_MHz": [-5.76, -4.79, 1.99], "axis_of_b_in_HSE06": "0.56 0.78 0.28", "quadrupole_coupling_eQVzz/h_MHz": {"HSE06": 0.27, "DD-PBE0": 0.27, "r²SCAN": 0.27, "PBEsol": 0.24}, "η_in_HSE06": 0.86}, {"nucleus": "⁹Be", "count": 1, "role": "the defect's own", "place_Å": "-0.86 -0.08 -1.59", "from_the_nearest_atom_with_the_most_spin_Å": 3.09, "neighbours": "3 O at 1.61 to 1.65 Å", "spin_on_each_atom": {"HSE06": -0.003, "DD-PBE0": -0.003, "r²SCAN": -0.003, "PBEsol": -0.002}, "spin_in_its_sphere_in_HSE06": {"s": -0.001, "p": -0.003}, "isotropic_a_MHz": {"HSE06": 1.91, "DD-PBE0": 1.88, "r²SCAN": 2.21, "PBEsol": 1.81}, "axial_b_MHz": {"HSE06": -0.7, "DD-PBE0": -0.7, "r²SCAN": -0.72, "PBEsol": -0.71}, "principal_values_in_HSE06_MHz": [2.89, 2.34, 0.5], "axis_of_b_in_HSE06": "-0.57 0.72 -0.40", "quadrupole_coupling_eQVzz/h_MHz": {"HSE06": 1.7, "DD-PBE0": 1.7, "r²SCAN": 1.62, "PBEsol": 1.61}, "η_in_HSE06": 0.45}, {"nucleus": "¹⁷O", "count": 1, "role": "the one with the most spin in HSE06", "place_Å": "-0.23 -1.43 1.11", "neighbours": "2 Ga at 1.87 to 1.96 Å and 1 Li at 1.93 Å", "spin_on_each_atom": {"HSE06": 0.655, "DD-PBE0": 0.664, "r²SCAN": 0.598, "PBEsol": 0.527}, "spin_in_its_sphere_in_HSE06": {"s": 0.014, "p": 0.544}, "isotropic_a_MHz": {"HSE06": -77.1, "DD-PBE0": -78.1, "r²SCAN": -103, "PBEsol": -46.5}, "core's_part_of_a_in_HSE06_MHz": 88.3, "axial_b_MHz": {"HSE06": -103, "DD-PBE0": -105, "r²SCAN": -94.8, "PBEsol": -81.5}, "principal_values_in_HSE06_MHz": [-284, 27.0, 25.2], "axis_of_b_in_HSE06": "-0.23 0.04 0.97", "quadrupole_coupling_eQVzz/h_MHz": {"HSE06": -8.97, "DD-PBE0": -9.2, "r²SCAN": -7.66, "PBEsol": -5.86}, "η_in_HSE06": 0.71}, {"nucleus": "¹⁷O", "count": 1, "place_Å": "0.17 -1.30 -1.17", "from_the_nearest_atom_with_the_most_spin_Å": 2.32, "neighbours": "1 Be at 1.65 Å and 2 Ga at 1.86 to 2.06 Å", "spin_on_each_atom": {"HSE06": 0.316, "DD-PBE0": 0.31, "r²SCAN": 0.333, "PBEsol": 0.339}, "spin_in_its_sphere_in_HSE06": {"s": 0.01, "p": 0.276}, "isotropic_a_MHz": {"HSE06": -67.5, "DD-PBE0": -68.4, "r²SCAN": -77.4, "PBEsol": -46.1}, "core's_part_of_a_in_HSE06_MHz": 45.7, "axial_b_MHz": {"HSE06": -53.4, "DD-PBE0": -52.6, "r²SCAN": -55.5, "PBEsol": -54.3}, "principal_values_in_HSE06_MHz": [-174, -14.6, -13.6], "axis_of_b_in_HSE06": "-0.20 -0.08 0.98", "quadrupole_coupling_eQVzz/h_MHz": {"HSE06": 1.53, "DD-PBE0": 1.49, "r²SCAN": 1.7, "PBEsol": 1.69}, "η_in_HSE06": 0.57}, {"nucleus": "⁶⁹Ga", "count": 1, "place_Å": "0.75 -2.93 1.64", "from_the_nearest_atom_with_the_most_spin_Å": 1.87, "neighbours": "4 O at 1.82 to 1.87 Å", "spin_on_each_atom": {"HSE06": -0.004, "DD-PBE0": -0.004, "r²SCAN": -0.004, "PBEsol": -0.002}, "spin_in_its_sphere_in_HSE06": {"s": -0.004, "p": -0.007, "d": 0.005}, "isotropic_a_MHz": {"HSE06": -74.0, "DD-PBE0": -74.2, "r²SCAN": -76.6, "PBEsol": -63.0}, "axial_b_MHz": {"HSE06": 1.18, "DD-PBE0": 1.2, "r²SCAN": 1.25, "PBEsol": 1.26}, "principal_values_in_HSE06_MHz": [-75.9, -74.5, -71.7], "axis_of_b_in_HSE06": "-0.46 0.28 0.84", "quadrupole_coupling_eQVzz/h_MHz": {"HSE06": -20.9, "DD-PBE0": -21.1, "r²SCAN": -19.5, "PBEsol": -18.6}, "η_in_HSE06": 0.59}, {"nucleus": "⁶⁹Ga", "count": 1, "place_Å": "-2.18 -1.40 0.95", "from_the_nearest_atom_with_the_most_spin_Å": 1.96, "neighbours": "6 O at 1.94 to 2.08 Å", "spin_on_each_atom": {"HSE06": -0.005, "DD-PBE0": -0.005, "r²SCAN": -0.005, "PBEsol": -0.003}, "spin_in_its_sphere_in_HSE06": {"s": -0.003, "p": -0.005, "d": 0.001}, "isotropic_a_MHz": {"HSE06": -59.8, "DD-PBE0": -59.7, "r²SCAN": -61.4, "PBEsol": -54.0}, "axial_b_MHz": {"HSE06": 0.51, "DD-PBE0": 0.53, "r²SCAN": 0.51, "PBEsol": 0.53}, "principal_values_in_HSE06_MHz": [-60.7, -60.0, -58.8], "axis_of_b_in_HSE06": "0.29 -0.03 0.96", "quadrupole_coupling_eQVzz/h_MHz": {"HSE06": 11.1, "DD-PBE0": 11.1, "r²SCAN": 11.2, "PBEsol": 11.8}, "η_in_HSE06": 0.04}, {"nucleus": "⁶⁹Ga", "count": 1, "place_Å": "-0.66 -2.90 -1.63", "from_the_nearest_atom_with_the_most_spin_Å": 3.14, "neighbours": "4 O at 1.82 to 1.86 Å", "spin_on_each_atom": {"HSE06": -0.004, "DD-PBE0": -0.004, "r²SCAN": -0.004, "PBEsol": -0.002}, "spin_in_its_sphere_in_HSE06": {"s": -0.002, "p": -0.004, "d": 0.001}, "isotropic_a_MHz": {"HSE06": -41.0, "DD-PBE0": -40.3, "r²SCAN": -47.3, "PBEsol": -41.8}, "axial_b_MHz": {"HSE06": 0.67, "DD-PBE0": 0.67, "r²SCAN": 0.9, "PBEsol": 0.94}, "principal_values_in_HSE06_MHz": [-41.9, -41.4, -39.6], "axis_of_b_in_HSE06": "-0.33 0.04 0.94", "quadrupole_coupling_eQVzz/h_MHz": {"HSE06": 19.0, "DD-PBE0": 19.0, "r²SCAN": 18.3, "PBEsol": 18.3}, "η_in_HSE06": 0.7}, {"nucleus": "⁶⁹Ga", "count": 1, "place_Å": "2.22 -1.34 -0.99", "from_the_nearest_atom_with_the_most_spin_Å": 3.23, "neighbours": "6 O at 1.94 to 2.09 Å", "spin_on_each_atom": {"HSE06": -0.003, "DD-PBE0": -0.003, "r²SCAN": -0.003, "PBEsol": -0.002}, "spin_in_its_sphere_in_HSE06": {"s": -0.001, "p": -0.002}, "isotropic_a_MHz": {"HSE06": -19.4, "DD-PBE0": -19.1, "r²SCAN": -21.8, "PBEsol": -20.5}, "axial_b_MHz": {"HSE06": 0.39, "DD-PBE0": 0.39, "r²SCAN": 0.44, "PBEsol": 0.33}, "principal_values_in_HSE06_MHz": [-20.2, -19.5, -18.7], "quadrupole_coupling_eQVzz/h_MHz": {"HSE06": -20.3, "DD-PBE0": -20.4, "r²SCAN": -19.6, "PBEsol": -19.2}, "η_in_HSE06": 0.57}], "agreement_between_methods": {"about": "Each is against HSE06. The overlap is 1 − Σ|s − s′|/Σ(|s| + |s′|) over all atoms, and is 1 where their spins are the same. The counts and the mean are over the shells above that have a principal value of 5 MHz or more in HSE06, and the mean is of the changes' sizes, in the principal value whose axis lies nearest to that of HSE06's largest. DD-PBE0 has nearly HSE06's share of exact exchange in this host, so their agreement is little test.", "DD-PBE0": {"overlap_of_the_atoms'_spins": 0.99, "shells_with_the_same_sign_of_a": "7 of 7", "same_strongest_shell": true, "mean_change_in_the_largest_principal_value_percent": 1}, "r²SCAN": {"overlap_of_the_atoms'_spins": 0.94, "shells_with_the_same_sign_of_a": "6 of 6", "same_strongest_shell": true, "mean_change_in_the_largest_principal_value_percent": 8}, "PBEsol": {"overlap_of_the_atoms'_spins": 0.88, "shells_with_the_same_sign_of_a": "7 of 7", "same_strongest_shell": true, "mean_change_in_the_largest_principal_value_percent": 11}}, "host_crystal": {"space_group": "C2/m", "primitive_cell_Å": ["0.0000 3.0398 0.0000", "-1.3888 0.0000 5.6410", "6.1283 -1.5199 0.0022"], "supercell_matrix": [[-2, -2, -1], [-4, 1, 0], [1, -1, -2]], "nearest_image_Å": 12.6}, "run_times": ["a rough start in PBEsol or PBEsol+U, an HSE06 relaxation, and the couplings in HSE06 and then in the three other methods, in VASP (170 atoms): 16,435 s on 32 vCPUs (AMD EPYC).", "a rough start in PBEsol or PBEsol+U and an HSE06 relaxation of the other state, in VASP (170 atoms): 7,613 s on 32 vCPUs (Intel Xeon)."]}